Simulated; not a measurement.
{"formula": "BaAu4Sn4", "space_group": "C2/m", "property": "electric field gradients and quadrupole couplings", "method": {"name": "r²SCAN", "program": "dft", "known_error": "These runs use's own PAW data, which differ from the ground state's."}, "notes": ["The gradients are for atoms at rest. Vzz is the tensor's principal value of largest size. A coupling is the size of eQVzz/h, for the isotope's tabulated quadrupole moment Q (Stone, IAEA, INDC(NDS)-0833, 2021). A site's number counts its element's sites in the structure's order.", "Spin–orbit coupling is left out, which can move the gradients at and beside Au and Sn. In our tests it moved some heavy elements' by next to nothing, and Bi's in Bi₂Se₃ by over half."], "caution": "Some of these results are doubtful; see the notes after them.", "values": {"sites": {"Ba": {"Vzz_1e21_V_per_m2": 6.36, "asymmetry": 0.59, "isotope": "137Ba", "quadrupole_coupling_size_MHz": 36.3, "highest_NQR_line_MHz": 19.2}, "Au1": {"Vzz_1e21_V_per_m2": 17.5, "asymmetry": 0.83, "Vzz_axis": "at 64° to its shortest bond (to Sn)", "isotope": "197Au", "quadrupole_coupling_size_MHz": 231, "highest_NQR_line_MHz": 128}, "Au2": {"Vzz_1e21_V_per_m2": -9.11, "asymmetry": 0.92, "Vzz_axis": "at 17° to its shortest bond (to Sn)", "isotope": "197Au", "quadrupole_coupling_size_MHz": 121, "highest_NQR_line_MHz": 68.3}, "Sn1": {"Vzz_1e21_V_per_m2": -12.2, "asymmetry": 0.14}, "Sn2": {"Vzz_1e21_V_per_m2": -8.68, "asymmetry": 0.84}}}, "structure": {"cell": {"a": 12.783, "b": 4.866, "c": 9.906, "beta": 129.87}, "sites": [["Ba", "2a", 0, 0, 0], ["Au", "4i", 0.2976, 0, 0.6718], ["Au", "4i", 0.4274, 0, 0.2024], ["Sn", "4i", 0.1996, 0, 0.8471], ["Sn", "4i", 0.3505, 0, 0.4391]], "relaxed_in": "r²SCAN", "starting_structure": "a calculated one from the Alexandria database"}, "ground_state": {"method": "r²SCAN", "program": "dft", "energy_above_hull_meV_per_atom": 59, "magnetic_order": "none"}, "notes_on_the_results": {"notes": ["By Löwdin's projections in the DFT code, Au1's d orbitals hold 9.66 electrons, and dxy + dx²−y² − (dxz + dyz)/2 − dz² is −0.05, with z along the axis of Vzz; Au2's d orbitals hold 9.63 electrons, and dxy + dx²−y² − (dxz + dyz)/2 − dz² is +0.04, with z along the axis of Vzz. These counts move charge from anions to cations, so they compare only between sites with like neighbours, and to about 0.03 electron. A positive imbalance makes Vzz more positive, but uneven p orbitals, which aren't counted, often outweigh it.", "The gradient at Au1 and Au2 is less sure than the known error says. Those of linear gold(I) were 11 to 38% too small, and those of square-planar gold(III) up to 1.9 mm/s off, most of all where the measured one is near zero.", "At Ba, Sn1 and Sn2, a coarser mesh of k-points may change the gradient by up to a quarter, or by 0.04 × 10²¹ V/m² where it is small.", "Where the asymmetry is near 1, Vzz's sign and axis say little."]}, "run_times": {"this_property": ["r²SCAN single point with electric field gradients (9 atoms, 1,944 k-points): 1.8 min on 16 vCPUs (Intel Xeon).", "r²SCAN single point with electric field gradients on a coarser k-mesh as a check (9 atoms, 900 k-points): 3.1 min on 4 vCPUs (Intel Xeon).", "r²SCAN single point (9 atoms, 375 k-points): 19 s on 16 vCPUs (AMD EPYC).", "Together these used 46 vCPU-minutes."]}}